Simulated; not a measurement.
{"formula": "Sc4Pt7Ga6", "space_group": "Im-3m", "property": "electric field gradients and quadrupole couplings", "method": {"name": "r²SCAN", "program": "dft", "known_error": "These runs use's own PAW data, which differ from the ground state's."}, "notes": ["The gradients are for atoms at rest. Vzz is the tensor's principal value of largest size. A coupling is the size of eQVzz/h, for the isotope's tabulated quadrupole moment Q (Stone, IAEA, INDC(NDS)-0833, 2021). A site's number counts its element's sites in the structure's order.", "Spin–orbit coupling is left out, which can move the gradients at and beside Pt. In our tests it moved some heavy elements' by next to nothing, and Bi's in Bi₂Se₃ by over half."], "caution": "Some of these results are doubtful; see the notes after them.", "structure": {"cell": {"a": 8.234}, "sites": [["Sc", "8c", 0.25, 0.25, 0.25], ["Pt", "2a", 0, 0, 0], ["Pt", "12d", 0.25, 0, 0.5], ["Ga", "12e", 0.3112, 0, 0]], "relaxed_in": "r²SCAN", "starting_structure": "a calculated one from the Alexandria database"}, "values": {"sites": {"Sc": {"Vzz_1e21_V_per_m2": 6.7, "asymmetry": 0.0, "isotope": "45Sc", "quadrupole_coupling_size_MHz": 35.6, "highest_NQR_line_MHz": 7.64}, "Pt1": {"Vzz_1e21_V_per_m2": 0.0}, "Pt2": {"Vzz_1e21_V_per_m2": 1.83, "asymmetry": 0.0, "Vzz_axis": "along ⟨100⟩"}, "Ga": {"Vzz_1e21_V_per_m2": -1.88, "asymmetry": 0.0, "isotope": "69Ga", "quadrupole_coupling_size_MHz": 7.77, "highest_NQR_line_MHz": 3.89}}}, "ground_state": {"method": "r²SCAN", "program": "dft", "energy_above_hull_meV_per_atom": 0, "magnetic_order": "none"}, "notes_on_the_results": {"notes": ["By Löwdin's projections in the DFT code, Pt2's d orbitals hold 8.95 electrons, and dxy + dx²−y² − (dxz + dyz)/2 − dz² is +0.06, with z along the axis of Vzz. These counts move charge from anions to cations, so they compare only between sites with like neighbours, and to about 0.03 electron. A positive imbalance makes Vzz more positive, but uneven p orbitals, which aren't counted, often outweigh it.", "The gradient at Pt2 is what is left of large parts that cancel.", "At Sc and Ga, a coarser mesh of k-points may change the gradient by up to a quarter, or by 0.04 × 10²¹ V/m² where it is small.", "We haven't compared a gradient at Pt2 with measurement, so the known error doesn't cover it."]}, "run_times": {"this_property": ["r²SCAN single point with electric field gradients (17 atoms, 9×9×9 k-mesh): 46 s on 4 vCPUs (Intel Xeon).", "r²SCAN single point with electric field gradients on a coarser k-mesh as a check (17 atoms, 7×7×7 k-mesh): 39 s on 4 vCPUs (Intel Xeon).", "r²SCAN single point (17 atoms, 7×7×7 k-mesh): 35 s on 4 vCPUs (Intel Xeon).", "Together these used 8.0 vCPU-minutes."]}}